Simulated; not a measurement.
{"formula": "TaBrCl4", "space_group": "P-1", "property": "relaxed structure and formation energy", "method": {"name": "r²SCAN+rVV10", "program": "dft", "known_error": "On crystals of molecules or chains in our tests, it missed measured formation enthalpies by 0.07 eV per atom and volumes by 3% on average. Its competing phases and elements may have used any of our builds. Put on one zero, their energies agreed within 0.13 meV per atom in nine of ten, but about one magnetic run in fifty ended in another state."}, "notes": ["A learned potential took the relaxation's first steps, and DFT finished it. No distortion of lower symmetry was looked for, except any that an order of spins or orbitals brings, so the crystal may be unstable against one.", "The values with spin–orbit coupling rest on a further run, with no atom moved. All the others leave it out.", "The hull is built from a list of measured and predicted phases of these elements, in the same method. Most of those were relaxed by a learned potential and then loosely by DFT, which in a few left the potential's cell as it was.", "In our tests the cohesive energies of 22 transition metals missed by 0.4 eV per atom on average, and a compound carries its elements' errors in proportion.", "The cohesive energy is relative to free atoms, and not to free molecules.", "A label such as Cl1 counts that element's sites, in the structure's order.", "The formation energy is relative to bcc Ta, solid Br₂ and Cl₂ molecules.", "Our list of phases has no other structure of this formula, so none was compared.", "In a crystal of molecules, the gap in r²SCAN+rVV10 was typically 35 to 45% narrower than by G₀W₀ in our tests."], "structure": {"cell": {"a": 6.179, "b": 6.762, "c": 9.275, "alpha": 108.75, "beta": 90.9, "gamma": 115.63}, "sites": [["Ta", "2i", 0.1104, 0.2262, 0.2285], ["Br", "2i", 0.2611, 0.1923, 0.9534], ["Cl", "2i", 0.0727, 0.8114, 0.5655], ["Cl", "2i", 0.1116, 0.6118, 0.8459], ["Cl", "2i", 0.3056, 0.0097, 0.2507], ["Cl", "2i", 0.4482, 0.5778, 0.3387]], "relaxed_in": "r²SCAN+rVV10", "before_relaxation": {"source": "a calculated one from the Open Quantum Materials Database", "space_group": "P-1", "cell": {"a": 6.498, "b": 7.033, "c": 9.571, "alpha": 109, "beta": 91.6, "gamma": 114.99}, "sites": [["Ta", "2i", 0.1078, 0.2221, 0.2242], ["Br", "2i", 0.2456, 0.1852, 0.9542], ["Cl", "2i", 0.0637, 0.8121, 0.575], ["Cl", "2i", 0.1092, 0.6234, 0.8482], ["Cl", "2i", 0.2998, 0.0173, 0.248], ["Cl", "2i", 0.4288, 0.5621, 0.3307]]}}, "values": {"formation_energy_eV_per_atom": -1.531, "energy_above_hull_meV_per_atom": 2, "cohesive_energy_eV_per_atom": 4.04, "band_gap_eV": 2.72, "gap_is_direct": false, "least_direct_gap_eV": 2.76, "density_g_per_cm3": 4.11, "volume_Å3_per_atom": 27.11, "magnetic_order": "none", "formation_energy_with_spin_orbit_eV_per_atom": -1.529, "band_gap_with_spin_orbit_eV": 2.64, "least_direct_gap_with_spin_orbit_eV": 2.68, "dimensions_of_bonding": 0, "is_polar": false, "nearest_neighbours_Å": {"Ta–Cl": 2.26, "Ta–Br": 2.7}, "neighbours": {"Ta": "4 Cl (1 at 2.26, 1 at 2.27 and 2 at 2.31 Å) and 2 Br at 2.70 Å [TaCl₄Br₂ octahedron, angles 80 to 102°]", "Br": "2 Ta at 2.70 Å (100° apart)", "Cl1": "1 Ta at 2.26 Å", "Cl2": "1 Ta at 2.31 Å", "Cl3": "1 Ta at 2.31 Å", "Cl4": "1 Ta at 2.27 Å"}, "lowest_mixture_of_other_formulas": [{"formula": "TaCl5", "space_group": "C2/m", "share_of_atoms": 0.8, "formation_energy_eV_per_atom": -1.654, "structure_is_from": "the Materials Project"}, {"formula": "TaBr5", "space_group": "Pnma", "share_of_atoms": 0.2, "formation_energy_eV_per_atom": -1.05, "structure_is_from": "the Materials Project"}], "energy_above_that_mixture_meV_per_atom": 2}, "notes_on_the_results": {"notes": ["Through its 2 Br and 4 Cl, Ta shares an edge with 1 Ta.", "The strongest bonds, judged by their lengths, form separate Ta₂Br₂Cl₈ groups, and the shortest contact between those is Cl–Cl at 3.57 Å.", "No moments survive from a start with parallel spins.", "The band gap is indirect, from the zone-boundary point k = (0.5, 0, −0.5) to a point near k = (0.14, 0.33, −0.35). The least direct gap lies at a point near k = (0.15, 0.09, −0.25). Here k is in the reciprocal axes of the conventional cell."]}, "run_times": {"relaxation_and_ground_state": ["The learned potential PET-MAD, first guess at the structure, which DFT may not use (12 atoms): 15 s on 4 vCPUs (AMD EPYC).", "r²SCAN+rVV10 single point (12 atoms, 32 k-points, spin-polarised): 13 s on 16 vCPUs (Intel Xeon).", "r²SCAN+rVV10 single point (12 atoms, 24 k-points): 10 s on 4 vCPUs (Intel Xeon).", "r²SCAN+rVV10 relaxation, 2 runs (12 atoms): 16 s (32 k-points, 8 steps) and 18 s (140 k-points, 2 steps) on 16 vCPUs (Intel Xeon).", "r²SCAN+rVV10 single point with band energies, 2 runs (12 atoms, 32 k-points): 11 s (bands at 132 k-points) and 12 s (bands at 67 k-points) on 16 vCPUs (Intel Xeon).", "r²SCAN+rVV10 single point with band energies (12 atoms, 32 k-points, bands at 15 k-points): 14 s on 4 vCPUs (Intel Xeon).", "r²SCAN+rVV10+SOC single point with band energies (12 atoms, 24 k-points, bands at 16 k-points): 13 s on 16 vCPUs (Intel Xeon).", "Together these used 25 vCPU-minutes."]}}